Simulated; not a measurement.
{"formula": "Ag3Zn6Ga2", "space_group": "C2/m", "property": "relaxed structure and formation energy", "method": {"name": "r²SCAN", "program": "dft", "known_error": "On alloys and other crystals with few anions or none in our tests, it missed measured formation enthalpies by 0.05 eV per atom and volumes by 1.5% on average. Its competing phases and elements may have used any of our builds. Put on one zero, their energies agreed within 0.13 meV per atom in nine of ten, but about one magnetic run in fifty ended in another state."}, "notes": ["A learned potential took the relaxation's first steps, and DFT finished it. No distortion of lower symmetry was looked for, except any that an order of spins or orbitals brings, so the crystal may be unstable against one.", "The hull is built from a list of measured and predicted phases of these elements, in the same method. Most of those were relaxed by a learned potential and then loosely by DFT, which in a few left the potential's cell as it was.", "In our tests the cohesive energies of 22 transition metals missed by 0.4 eV per atom on average, and a compound carries its elements' errors in proportion.", "The states at the Fermi level are averaged over about 0.1 eV.", "A label such as Ag1 counts that element's sites, in the structure's order.", "The formation energy is relative to fcc Ag, hcp Zn and α-Ga.", "Our list of phases has no other structure of this formula, so none was compared."], "structure": {"cell": {"a": 12.261, "b": 2.808, "c": 10.65, "beta": 101.29}, "sites": [["Ag", "2a", 0, 0, 0], ["Ag", "4i", 0.3255, 0, 0.0945], ["Zn", "4i", 0.013, 0, 0.7423], ["Zn", "4i", 0.3307, 0, 0.3424], ["Zn", "4i", 0.3427, 0, 0.8213], ["Ga", "4i", 0.1445, 0, 0.4468]], "relaxed_in": "r²SCAN", "before_relaxation": {"source": "a calculated one from the Alexandria database", "space_group": "C2/m", "cell": {"a": 12.633, "b": 2.887, "c": 10.527, "beta": 100.96}, "sites": [["Ag", "2a", 0, 0, 0], ["Ag", "4i", 0.3259, 0, 0.0941], ["Zn", "4i", 0.0135, 0, 0.7432], ["Zn", "4i", 0.3407, 0, 0.3509], ["Zn", "4i", 0.3409, 0, 0.8211], ["Ga", "4i", 0.1517, 0, 0.4375]]}}, "values": {"formation_energy_eV_per_atom": 0.058, "energy_above_hull_meV_per_atom": 97, "cohesive_energy_eV_per_atom": 2.04, "band_gap_eV": 0.0, "states_at_fermi_level_per_eV_per_atom": 0.27, "unenhanced_sommerfeld_coefficient_mJ_per_K2_per_mol_of_atoms": 0.64, "density_g_per_cm3": 7.9, "volume_Å3_per_atom": 16.35, "magnetic_order": "none", "dimensions_of_bonding": 3, "is_polar": false, "nearest_neighbours_Å": {"Zn–Ga": 2.5, "Ag–Zn": 2.63, "Zn–Zn": 2.67}, "neighbours": {"Ag1": "6 Zn (2 at 2.78 and 4 at 2.81 Å) and 6 Ag (2 at 2.81 and 4 at 2.90 Å) [cuboctahedron]", "Ag2": "6 Zn at 2.63 to 2.96 Å and 6 Ag (2 at 2.81, 2 at 2.83 and 2 at 2.90 Å) [cuboctahedron]", "Zn1": "1 Ga at 2.50 Å, 6 Zn (2 at 2.67, 2 at 2.78 and 2 at 2.81 Å) and 3 Ag (2 at 2.75 and 1 at 2.78 Å)", "Zn2": "3 Ga (2 at 2.61 and 1 at 2.73 Å), 1 Ag at 2.63 Å and 6 Zn (2 at 2.67, 2 at 2.81 and 2 at 2.84 Å)", "Zn3": "6 Zn (2 at 2.78, 2 at 2.81 and 2 at 2.84 Å), 5 Ag (2 at 2.78, 2 at 2.81 and 1 at 2.96 Å) and 2 Ga at 3.21 Å", "Ga": "6 Zn (4 at 2.50 to 2.73 and 2 at 3.21 Å) and 4 Ga (2 at 2.81 and 2 at 2.97 Å)"}, "lowest_mixture_of_other_formulas": [{"formula": "AgZn2", "space_group": "Fd-3m", "share_of_atoms": 0.818, "formation_energy_eV_per_atom": -0.048, "structure_is_by_analogy": true}, {"formula": "Ga", "share_of_atoms": 0.182}], "energy_above_that_mixture_meV_per_atom": 97}, "notes_on_the_results": {"notes": ["No lower state came from starting with parallel spins."]}, "run_times": {"relaxation_and_ground_state": ["The learned potential PET-MAD, first guess at the structure, which DFT may not use (11 atoms): 12 s on 4 vCPUs (AMD EPYC).", "r²SCAN single point, 2 runs (11 atoms): 14 s (225 k-points, light settings) and 15 s (60 k-points, spin-polarised) on 4 vCPUs (AMD EPYC).", "r²SCAN single point, 3 runs (11 atoms): from 9 s (225 k-points, spin-polarised, light settings) to 11 s (540 k-points) on 16 vCPUs (AMD EPYC), summing to 29 s.", "r²SCAN relaxation, 2 runs (11 atoms): 20 s (225 k-points, 8 steps) and 36 s (540 k-points, 10 steps) on 16 vCPUs.", "r²SCAN single point with band energies (11 atoms, 300 k-points, bands at 389 k-points): 23 s on 16 vCPUs (AMD EPYC).", "Together these used 32 vCPU-minutes."]}}